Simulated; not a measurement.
{"formula": "Ga2TeSeS", "space_group": "Cc", "property": "Bader charges", "method": {"name": "r²SCAN+rVV10, with Bader's analysis of the density", "program": "our DFT code", "known_error": "In our tests on over 100 crystals, our DFT code's and VASP's mean charges of an element differed by 0.01 e in the median, and by about 0.3 e at most, in perchlorates, where our DFT code's match a calculation with all the electrons."}, "notes": ["Sites are numbered by element in the order of the structure's list, and are given only where an element's atoms differ by 0.05 e or more.", "A Bader charge is not an oxidation state: in a salt it's usually smaller, and in an alloy it also counts how the atoms share the space.", "Our own script averages the atoms' charges, and gives any maximum of the density on a bond between two like atoms of a non-metal or metalloid to those atoms.", "The values leave out spin–orbit coupling.", "The remaining notes are on the crystal's structure and ground state.", "The gap in r²SCAN+rVV10 is typically 20 to 30% too narrow, by our tests."], "structure": {"cell": {"a": 12.01, "b": 6.633, "c": 7.419, "beta": 119.69}, "sites": [["Ga", "4a", 0, 0.0763, 0], ["Ga", "4a", 0.1477, 0.413, 0.4764], ["Te", "4a", 0.3552, 0.3641, 0.0977], ["Se", "4a", 0.1977, 0.0878, 0.6147], ["S", "4a", 0.031, 0.4132, 0.111]], "relaxed_in": "r²SCAN+rVV10", "starting_structure": "a calculated one from the Open Quantum Materials Database"}, "values": {"mean_charges_e": {"Ga": 1.01, "Te": -0.4, "Se": -0.71, "S": -0.9}, "charges_of_unlike_sites_e": {"Ga1": 0.94, "Ga2": 1.08}, "mean_basin_volumes_Å3": {"Ga": 15.0, "Te": 36.3, "Se": 33.4, "S": 28.7}}, "ground_state": {"method": "r²SCAN+rVV10", "program": "our DFT code", "energy_above_hull_meV_per_atom": 52, "magnetic_order": "none"}, "run_times": {"this_property": ["Our DFT code, r²SCAN+rVV10 single point with Bader charges (10 atoms, 144 k-points): 75 s on 4 vCPUs (Intel Xeon)."]}}